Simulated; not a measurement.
{"formula": "SrIrGe2", "space_group": "Cmcm", "property": "optical response and colour of a metal", "method": {"name": "r²SCAN", "program": "dft", "known_error": "In our tests on 21 metals, its reflectance near 633 nm missed the measured one by 4 percentage points in the median, but by 19 to 28 in copper, TiN and AuAl₂, and in an earlier test by 38 in VN."}, "notes": ["The spectrum is that of independent particles, without local fields or spin–orbit coupling. The free electrons' damping isn't calculated, but taken as 0.1 eV. The transitions between bands are smeared by 0.1 eV, and their lifetimes, which would smooth peaks and dips, are left out.", "A reflectance is a flat surface's at normal incidence, and the colour is that of its mirror reflection in daylight. They and ε are means over polarisations. The film is free-standing and has that mean ε, and the sunlight is AM1.5G. The sphere is far smaller than the wavelength, and a value for a range is a mean over photon energy.", "The lowest plasmon is taken as the first energy at which ε₁ rises through zero with an ε₂ under 2, or under 5 if that zero is sharp. The strongest peak of energy loss can lie far higher. Over 8 eV ε₁ often grazes zero, so the plasmon can be many eV wide, and another zero could have counted. Its energy hasn't been tested against measurement."], "structure": {"cell": {"a": 4.543, "b": 17.437, "c": 4.3}, "sites": [["Sr", "4c", 0, 0.1063, 0.25], ["Ir", "4c", 0, 0.3187, 0.25], ["Ge", "4c", 0, 0.4577, 0.25], ["Ge", "4c", 0, 0.7521, 0.25]], "relaxed_in": "r²SCAN", "starting_structure": "a calculated one from the Alexandria database"}, "values": {"unscreened_plasma_energy_of_free_electrons_eV": 4.47, "least_unscreened_plasma_energy_over_polarisations_eV": 3.07, "polarisation_of_plasmon_and_onset": "along c", "lowest_plasmon_eV": 14.68, "interband_onset_eV": null, "reflectance_percent": {"450 nm": 40, "550 nm": 49, "633 nm": 50, "650 nm": 50}, "permittivity_at_633_nm": {"ε1": -2.6, "ε2": 14}, "interband_ε2": {"0.5 eV": 39, "0.75 eV": 31, "1 eV": 27, "1.25 eV": 27, "1.5 eV": 19, "2 eV": 14, "3 eV": 7.1, "5 eV": 5.9}, "plasmonic_quality_−ε1/ε2_at_633_nm": 0.19, "colour_CIELAB": {"L*": 76, "a*": -1, "b*": 10, "C*": 11}, "sunlight_absorbed_by_an_opaque_piece_percent": 43, "daylight_through_a_10_nm_film_percent": 36, "width_of_hyperbolic_range_eV": 0.0, "absorption_of_a_small_sphere_in_water_um2_per_um3": {"400 to 700 nm": 25, "700 to 1350 nm": 7.1}, "mean_interband_ε2_from_800_to_2500_nm": 28}, "ground_state": {"method": "r²SCAN", "program": "dft", "energy_above_hull_meV_per_atom": 10, "magnetic_order": "none"}, "notes_on_the_results": {"notes": ["The free electrons' plasma energy is 4.47 eV (4.4 along a, 3.1 along b and 5.6 along c). The plasmon is given for light polarised along c, where the crystal conducts best. That polarisation's ε₁ first rises through zero at 3.06 eV, but with an ε₂ of 8.1 that is too damped to count as a plasmon. The lowest zero that is sharp, or has little loss, is the plasmon at 14.68 eV.", "Up to 8 eV, the mean ε₂ of the transitions between bands has local peaks of 8.9 at 3.9 eV and 7.1 at 7.3 eV. For light polarised along c, the ε₂ of the transitions between bands is already over 1 at 0.3 eV, the lowest energy that is looked at, so no onset is given. A clear window, in which it stays under 1 just above the plasmon, is looked for only where the plasmon lies under 5 eV.", "At 633 nm, by axis, ε is −1.2 + 8.3i along a, −6.6 + 18i along b and −0.05 + 14i along c. Depending on the polarisation, it reflects 42% along a, 60% along b and 48% along c, a contrast of 18 points.", "The absorption of a small sphere of it in water has no strong, clear peak between 0.5 and 5 eV, but rises to 59 μm² per μm³ by 5 eV. The sphere's plasmon needs ε₁ near −3.5 and a small ε₂.", "From 5.67 eV to 7.32 eV, ε₁ is negative for one polarisation and positive for another, and that is the widest of several such stretches. But to count as hyperbolic it has to be larger in size than ε₂ in both, and no such range is 0.05 eV wide. Within that stretch it comes nearest at 6.38 eV, where ε is 0.81 + 7.2i along a, −1.3 + 5.9i along b and 1.4 + 6.2i along c."]}, "run_times": {"this_property": ["r²SCAN single point with independent-particle optics (8 atoms, 384 k-points, 192-point k-mesh for the optics, 127 bands, k·p interpolation between the k-points): 1.7 min on 4 vCPUs (AMD EPYC)."]}}